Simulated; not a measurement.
{"formula": "CaCrOTe2", "space_group": "C2/m", "property": "phonon spectrum", "method": {"name": "harmonic phonons by finite displacements in r²SCAN", "program": "Our DFT code for the forces and phonopy 4.13 for the interpolation, with our own scripts for the force constants and sums", "known_error": "In our tests of r²SCAN, 11 of 136 crystals with a measured structure had an imaginary mode, and in 7 crystals whose lowest mode was at 20i to 73i cm⁻¹, VASP's lay within 9 cm⁻¹ of it."}, "notes": ["The force constants are from frozen waves at 6 distinct wavevectors, on a superlattice that is at least 7 Å across. The softest waves were calculated again with more k-points.", "The electrons are smeared by 0.15 eV, which weakens any anomaly that comes from the Fermi surface.", "The zone's boundary is listed only where a wave doubles the cell.", "The k-points can move a metal's low modes far: in our tests a denser mesh raised one by half in one metal, and made a large imaginary one real in another.", "The dispersion's lines are in the reciprocal axes of the conventional cell, and run from Γ up to the wave that doubles the primitive cell. A point with * is interpolated, which is least sure for the lowest branches, and can make a real mode imaginary. On a superlattice under 10 Å across, a low mode with * can be off by half or more, as one was in our test of HfVGe.", "A negative frequency is an imaginary one.", "Wavevectors q are in the reciprocal axes of the conventional cell.", "The values leave out spin–orbit coupling.", "The remaining notes are on the crystal's structure and ground state.", "r²SCAN can give a metal moments that are too large, or that the real one lacks, and can choose the wrong order."], "caution": "Some of these results are doubtful; see the notes after them.", "structure": {"cell": {"a": 12.191, "b": 3.821, "c": 9.328, "beta": 92.49}, "sites": [["Ca", "4i", 0.2154, 0, 0.3578], ["Cr", "2a", 0, 0, 0], ["Cr", "2d", 0, 0.5, 0.5], ["O", "4i", 0.3457, 0, 0.5421], ["Te", "4i", 0.0564, 0, 0.7147], ["Te", "4i", 0.3499, 0, 0.9348]], "relaxed_in": "r²SCAN", "starting_structure": "a calculated one, made by putting other elements into a structure from the Materials Project or the Crystallography Open Database and relaxing it with the learned potential PET-OMat"}, "values": {"has_imaginary_modes": true, "most_imaginary_frequency_cm-1": -20, "most_imaginary_at": "q = (1, 0, 0)", "highest_frequency_cm-1": 548, "optical_frequencies_at_gamma_cm-1": [48, 58, 83, 84, 86, 89, 92, 110, 112, 120, 123, 134, 149, 154, 172, 179, 189, 223, 235, 254, 255, 328, 371, 373, 376, 455, 513], "frequencies_at_zone_boundary_cm-1": {"q = (1, 0, 0)": [-20, 50, 51, 71, 72, 81, 87, 87, 95, 97, 108, 108, 111, 124, 138, 153, 154, 186, 188, 190, 212, 217, 222, 269, 337, 338, 368, 381, 414, 548], "q = (1, 0, 1/2)": [-6, 56, 56, 64, 71, 81, 86, 90, 94, 100, 103, 103, 114, 124, 137, 153, 161, 185, 189, 192, 213, 216, 222, 270, 336, 339, 368, 382, 415, 548], "q = (0, 0, 1/2)": [34, 35, 35, 40, 63, 67, 86, 86, 88, 90, 103, 109, 110, 130, 139, 148, 157, 172, 179, 191, 222, 237, 254, 256, 327, 371, 373, 376, 455, 512], "q = (1/2, 1/2, 1/2)": [65, 70, 75, 78, 87, 91, 91, 99, 102, 108, 115, 119, 120, 130, 146, 160, 172, 178, 185, 206, 222, 231, 262, 282, 322, 335, 377, 397, 446, 485], "q = (1/2, 1/2, 0)": [66, 70, 71, 81, 89, 94, 96, 97, 99, 105, 110, 116, 127, 135, 146, 157, 171, 183, 184, 206, 221, 232, 263, 282, 322, 335, 377, 397, 446, 484]}, "dispersion_cm-1": {"(ζ, 0, 0)": {"ζ = 0": [0, 0, 0, 48, 58, 83, 84, 86, 89, 92, 110, 112, 120, 123, 134, 149, 154, 172, 179, 189, 223, 235, 254, 255, 328, 371, 373, 376, 455, 513], "ζ = 1/2*": [-9, 28, 50, 61, 61, 76, 87, 90, 93, 93, 108, 110, 118, 122, 133, 144, 161, 172, 186, 190, 220, 227, 235, 266, 331, 357, 370, 380, 431, 534], "ζ = 1": [-20, 50, 51, 71, 72, 81, 87, 87, 95, 97, 108, 108, 111, 124, 138, 153, 154, 186, 188, 190, 212, 217, 222, 269, 337, 338, 368, 381, 414, 548]}, "(0, ζ, 0)": {"ζ = 0": [0, 0, 0, 48, 58, 83, 84, 86, 89, 92, 110, 112, 120, 123, 134, 149, 154, 172, 179, 189, 223, 235, 254, 255, 328, 371, 373, 376, 455, 513], "ζ = 1/2*": [65, 71, 72, 83, 85, 91, 95, 99, 103, 109, 109, 116, 128, 135, 137, 157, 172, 185, 191, 202, 222, 230, 264, 281, 324, 333, 381, 391, 450, 483], "ζ = 1": [-20, 50, 51, 71, 72, 81, 87, 87, 95, 97, 108, 108, 111, 124, 138, 153, 154, 186, 188, 190, 212, 217, 222, 269, 337, 338, 368, 381, 414, 548]}, "(0, 0, ζ)": {"ζ = 0": [0, 0, 0, 48, 58, 83, 84, 86, 89, 92, 110, 112, 120, 123, 134, 149, 154, 172, 179, 189, 223, 235, 254, 255, 328, 371, 373, 376, 455, 513], "ζ = 1/4*": [19, 19, 34, 46, 52, 81, 82, 86, 89, 93, 108, 110, 111, 128, 137, 148, 155, 172, 179, 190, 222, 236, 254, 256, 327, 371, 373, 376, 455, 513], "ζ = 1/2": [34, 35, 35, 40, 63, 67, 86, 86, 88, 90, 103, 109, 110, 130, 139, 148, 157, 172, 179, 191, 222, 237, 254, 256, 327, 371, 373, 376, 455, 512]}}, "density_of_states": {"bin_width_cm-1": 40, "percent_of_modes": [2, 14, 26, 13, 11, 10, 5, 1, 6, 7, 2, 2, 2, 1], "percent_imaginary": 0.1}, "mean_frequency_cm-1": null, "zero_point_energy_meV_per_atom": null, "vibrational_entropy_J_per_K_mol_atoms": null, "isochoric_heat_capacity_J_per_K_mol_atoms": null}, "ground_state": {"method": "r²SCAN", "program": "our DFT code", "energy_above_hull_meV_per_atom": 204, "magnetic_order": "antiferromagnetic"}, "notes_on_the_results": {"notes": ["There are imaginary modes at 2 of the 6 wavevectors that were calculated. The lowest calculated mode is 20i cm⁻¹ at the zone-boundary point q = (1, 0, 0). It has 89% of its kinetic energy on Te and 11% on Cr, and moves the atoms mostly along b. Te moves furthest. So in r²SCAN the crystal would distort at 0 K, but that functional can invent such a mode in a magnetic metal. In our test it gave a stable ferromagnet (hcp Co) a mode of about 250i cm⁻¹ in two codes, where PBEsol has a real one at 266 cm⁻¹.", "The sums over the modes don't count as values, since they need every mode to be real. With every imaginary mode, which is 0.1% of all, taken as a real one of the same size, the sums over the zone give a mean frequency of 187 cm⁻¹, a zero-point energy of 34.8 meV per atom, and at 298 K an entropy of 33.9 and a heat capacity of 22.8 J/(K·mol of atoms). The lowest gap in the spectrum runs from 282 to 319 cm⁻¹.", "The forces are those of its calculated antiferromagnetic order at 0 K."]}, "run_times": {"this_property": ["Our DFT code, r²SCAN single point, 113 runs (spin-polarised): from 33 s (20 atoms, 160 k-points) to 5.9 min (40 atoms, 192 k-points) on 16 vCPUs, summing to 3.6 h.", "phonopy, phonon spectrum and thermal properties from given force constants (10 atoms): 2 s on 4 vCPUs (AMD EPYC).", "phonopy, phonon density of states from given force constants (10 atoms): 2 s on 4 vCPUs (AMD EPYC).", "phonopy, phonon dispersion from given force constants (10 atoms): 2 s on 4 vCPUs (AMD EPYC).", "Together these used 58 vCPU-hours."]}}